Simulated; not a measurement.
{"formula": "HfTe2S6", "space_group": "C2/m", "property": "band gap under pressure", "method": {"name": "r²SCAN+rVV10, from cells of slightly less and more volume with the shape and atoms relaxed, at 0 K", "program": "dft", "known_error": "In our tests of r²SCAN on nine mostly stiff crystals without moments, the gap's dE/d ln V was on average 1.0 eV from the measured one and its dE/dP 7 meV per GPa, though a soft crystal's error per GPa can be many times that."}, "notes": ["Its molecules, chains or layers are only weakly bound to one another, so the modulus, and any slope per GPa, is rough.", "The slopes leave out spin–orbit coupling, which can change them.", "The remaining notes are on the crystal's structure and ground state.", "Without spin–orbit coupling, a narrow gap in r²SCAN+rVV10 of a compound of Sb, Te, Hg or Tl can be too wide as well as too narrow."], "caution": "Some of these results are doubtful; see the notes after them.", "structure": {"cell": {"a": 12.118, "b": 3.73, "c": 10.611, "beta": 114.05}, "sites": [["Hf", "2a", 0, 0, 0], ["Te", "4i", 0.3336, 0, 0.6697], ["S", "4i", -0.0057, 0, 0.2369], ["S", "4i", 0.3361, 0, 0.4152], ["S", "4i", 0.3402, 0, 0.9191]], "relaxed_in": "r²SCAN+rVV10", "starting_structure": "a calculated one from the Alexandria database"}, "values": {"gap_slope_with_pressure_meV_per_GPa": -29.6, "gap_slope_with_log_volume_eV": 0.77, "least_direct_gap_slope_with_log_volume_eV": 0.65, "hydrostatic_bulk_modulus_GPa": 25.8}, "ground_state": {"method": "r²SCAN+rVV10", "program": "dft", "energy_above_hull_meV_per_atom": 82, "band_gap_eV": 1.1, "band_gap_with_spin_orbit_eV": 1.01, "magnetic_order": "none"}, "notes_on_the_results": {"notes": ["With 2% less and more volume (steps of 0.02 in ln V), and the shape and atoms relaxed, the pressure changes by +0.58 and −0.45 GPa, which is a bulk modulus of 25.8 GPa. Each 1% of volume changes a by 0.75%, b by 0.13% and c by 0.31%, and the angles too.", "The r²SCAN+rVV10 gap changes by −16 meV when squeezed and by +14 meV when stretched, so dE/d ln V is 0.77 eV and dE/dP is −29.6 meV per GPa.", "The least direct gap changes by −12 meV when squeezed and by +14 meV when stretched, so its dE/d ln V is 0.65 eV and its dE/dP is −25.1 meV per GPa.", "A small strain leads to a lower energy, so the structure may be unstable, and these results are for it with its symmetry kept.", "A slope of under 1 eV in the volume is within the method's error, so even its sign is unsure."]}, "run_times": {"this_property": ["r²SCAN+rVV10 relaxation in a fixed cell, 9 runs (9 atoms, 180 k-points): from 12 s (4 steps) to 18 s (7 steps) on 16 vCPUs, summing to 2.2 min.", "r²SCAN+rVV10 single point with band energies, 3 runs (9 atoms, bands at 64 k-points): from 16 s to 19 s (both of those: 36 k-points) on 4 vCPUs (AMD EPYC), summing to 52 s.", "Together these used 38 vCPU-minutes."]}}